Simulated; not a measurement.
{"formula": "Al2TeSe2", "space_group": "I4_1md", "property": "doping limits", "method": {"name": "r²SCAN+rVV10 supercells of the charged native defects, at one k-point, corrected for their size, and set against HSE06's band edges", "program": "VASP 6.6.1, with our DFT code for the band edges and the permittivity, and pydefect 0.10.1 for the correction", "known_error": "Where two crystals' limits differed by 0.75 eV or more, the one with the lower value had reached the higher measured carrier density in 26 of 26 p-type pairs, mostly against three oxides, and 36 of 47 n-type ones, and in wide gaps the limits can be too hopeful by 0.7 eV or more."}, "notes": ["The limits are from vacancies of Al, Te and Se; interstitial Al, Te and Se; the antisites Se on Al, Te on Al, Al on Se and Al on Te. Net charges are in brackets, with any spin. With its electrons paired, each is taken at its usual charges, or, if it has none, at growing charges of both signs, up to one that is too great for it, and beyond 4 only as far as its ions' full charges lead. Unpaired electrons are tried where one of those states has a level for them. A listed state needn't be the defect's stable one anywhere in the gap, and at a high charge may include carriers that the host traps beside it. The supercell has 50 atoms, and its images lie 10.7 Å apart. There, at one mean-value k-point, away from Γ, VASP relaxed 57 defect structures with PBEsol, and then, with r²SCAN+rVV10, each defect's best at each charge that it held. A relaxation stops, often at its first step in the second functional, once it is predicted to gain under 4 meV more in the first or 8 meV in the second, and that gain is counted. One that runs out of steps may have up to 50 meV left. The size correction (after Kumagai and Oba) uses a static permittivity of 6.8 to 8.1 by axis.", "A limit is the Fermi level at which the first of these native defects costs nothing, and says nothing of whether a dopant dissolves or is shallow.", "The remaining notes are on the crystal's structure and ground state.", "The gap in r²SCAN+rVV10 is typically 20 to 30% too narrow, by our tests.", "With spin–orbit coupling a gap in r²SCAN+rVV10 is usually too narrow, so it needn't be nearer the real one than the gap without."], "values": {"host_band_gap_eV": 3.29, "p_type_limit_above_valence_band_eV": 0.03, "n_type_limit_below_conduction_band_eV": 0.56, "growth_for_these_limits": "the best for each doping"}, "structure": {"cell": {"a": 7.27, "c": 10.669}, "sites": [["Al", "8b", 0, 0.2213, 0], ["Te", "4a", 0, 0, 0.6017], ["Se", "8b", 0, 0.25, 0.2249]], "relaxed_in": "r²SCAN+rVV10", "starting_structure": "a calculated one, made by putting other elements into a structure from the Materials Project or the Crystallography Open Database and relaxing it with the learned potential PET-OMat"}, "ground_state": {"method": "r²SCAN+rVV10", "program": "our DFT code", "energy_above_hull_meV_per_atom": 0, "magnetic_order": "none"}, "notes_on_the_results": {"notes": ["Aligned by the mean electrostatic potential, HSE06's valence-band top lies 0.30 eV below r²SCAN+rVV10's, and its conduction-band bottom 0.10 eV above r²SCAN+rVV10's, whose gap is 2.88 eV with the supercell's settings. These values leave out spin–orbit coupling, which narrows the ground state's gap by 0.12 eV. The chemical potentials are bounded by the crystal's competing phases, calculated in our DFT code with r²SCAN+rVV10 at 0 K. Any lower form of its own formula is ignored.", "p-type limit: 0.03 eV, counted from the valence-band top into the gap. With the Fermi level there, interstitial Al (3+) costs nothing. The mean of this limit and that from DD-RSH-CAM's edge is too near zero to tell whether p-type doping is hindered. This is in the growth that favours p-type doping most, with chemical potentials, counted from the elements at 0 K, of −1.43 eV for Al, 0.00 eV for Te and −0.71 eV for Se, in equilibrium with elemental Te and solid Al₂Se₃ (structure by analogy). The limit depends on how stable solid Al₂Se₃ really is, for which only a predicted structure was used.", "In that growth, with the Fermi level at the valence-band top, the formation energies, in the order in which the donors would pin it, are −0.09 eV for interstitial Al (3+), 0.79 eV for interstitial Al (2+, spin 1/2), 1.38 eV for Te on Al (3+), 0.98 eV for the Se vacancy (2+), 2.50 eV for Al on Se (3+), 3.73 eV for Al on Se (4+, spin 1/2), 4.79 eV for Al on Se (5+), 1.97 eV for the Te vacancy (2+), 1.17 eV for Te on Al (+), 3.67 eV for Al on Te (3+), 2.82 eV for Al on Se (2+, spin 1/2), 3.58 eV for Al on Te (2+, spin 1/2), 2.33 eV for Se on Al (+), 2.66 eV for the Te vacancy (+, spin 1/2), 2.69 eV for the Se vacancy (+, spin 1/2), 3.58 eV for Al on Se (+) and 3.63 eV for Al on Te (+). Where a defect costs more at a greater charge, by these energies it never takes that charge with the Fermi level in the gap. For Se on Al (3+) there is only a rough estimate from PBEsol, by which it would pin the Fermi level later. Interstitial Al (3+) has 2 Se at 2.50 Å and 3 Te at 2.68 to 2.95 Å, and 2 Te atoms have moved 0.7 Å towards it.", "n-type limit: 0.56 eV, counted from the conduction-band bottom into the gap. With the Fermi level there, the Al vacancy (3−) costs nothing. This is in the growth that favours n-type doping most, with chemical potentials, counted from the elements at 0 K, of 0.00 eV for Al, −0.88 eV for Te and −1.70 eV for Se, in equilibrium with elemental Al and solid Al₂Te₃ from the Materials Project.", "In that growth, with the Fermi level at the conduction-band bottom, the formation energies, in the order in which the acceptors would pin it, are −1.69 eV for the Al vacancy (3−), −0.21 eV for the Se vacancy (2−), 0.39 eV for the Al vacancy (2−, spin 1/2), 0.45 eV for interstitial Se (2−), 0.85 eV for Al on Te (3−), 1.08 eV for Al on Se (3−), 0.78 eV for the Te vacancy (2−), 0.81 eV for interstitial Te (2−), 0.85 eV for Al on Te (2−, spin 1/2), 0.91 eV for Al on Se (2−, spin 1/2), 0.47 eV for the Se vacancy (−, spin 1/2), 1.12 eV for the Te vacancy (−, spin 1/2), 1.19 eV for interstitial Se (−, spin 1/2), 1.22 eV for interstitial Te (−, spin 1/2), 1.43 eV for Al on Se (−) and 1.50 eV for Al on Te (−). Where a defect costs more at a greater charge, by these energies it never takes that charge with the Fermi level in the gap. Around the Al vacancy (3−), one Al atom nearby moves 1.3 Å towards the site, and then has 2 Se at 2.45 Å and 2 Te at 2.59 to 2.63 Å.", "HSE06 often falls short in a gap this wide. DD-RSH-CAM, a hybrid whose exact exchange follows the crystal's screening in r²SCAN, puts the band edges 3.8 eV apart, by our DFT code and without spin–orbit coupling. With its edges in place of HSE06's, the same defects would give a p-type limit of 0.26 eV and an n-type limit of 0.83 eV. In our tests on four oxides and nitrides, published n-type limits lay within about 0.2 eV of DD-RSH-CAM's, and three p-type ones between the two hybrids'.", "Se on Al (2+), Te on Al (2+), Al on Te (5+) and Al on Te (4+) are left out, since each doesn't hold that charge here, and takes electrons from the valence band or from distant atoms. Whether a defect holds a charge was tested only in PBEsol or r²SCAN, so a state that is left out might be held with the Fermi level between r²SCAN's band edge and HSE06's. The p-type limit lies beyond r²SCAN's own band edge, so such a state could pin the Fermi level sooner. A hole or an electron in a wide orbital that is made of a band's own states is taken to move with that band's edge from r²SCAN to HSE06. The formation energies above include that change, which is 0.30 eV for Al on Se (4+, spin 1/2) and 0.30 eV for the Al vacancy (2−, spin 1/2)."]}, "run_times": {"this_property": ["Our DFT code, r²SCAN single point, 2 runs (10 atoms): 10 s (75 k-points) and 13 s (5×5×5 k-mesh) on 4 vCPUs (AMD EPYC).", "Our DFT code, r²SCAN single point with band energies, 2 runs (10 atoms, 75 k-points): 21 s (bands at 43 k-points) and 21 s (bands at 28 k-points) on 4 vCPUs (AMD EPYC).", "Our DFT code, HSE06 single point with band energies (10 atoms, 75 k-points, bands at 2 k-points): 1.7 min on 16 vCPUs (Intel Xeon).", "Our DFT code, r²SCAN single point with band energies (10 atoms, 75 k-points, bands at 4 k-points): 13 s on 4 vCPUs (Intel Xeon).", "Our DFT code, r²SCAN DFPT Γ-point phonons, permittivity and Born charges with their ground state (10 atoms, 75 k-points, further k-points of its own for the field's response): 65 s on 16 vCPUs (Intel Xeon).", "pydefect, finite-size charge corrections, 90 runs: 1 to 4 s each on 4 vCPUs, summing to 3.2 min.", "Our DFT code, r²SCAN DFPT permittivity and Born charges with their ground state (10 atoms, 75 k-points, further k-points of its own for the field's response): 16 s on 16 vCPUs (AMD EPYC).", "Our DFT code, RPA@r²SCAN dielectric matrix at one q-point with its ground state (10 atoms, 4 k-points, 1,176 empty bands, 150 eV screening cutoff): 37 s on 16 vCPUs (AMD EPYC).", "Our DFT code, DD-RSH-CAM single point (10 atoms, 75 k-points): 61 s on 16 vCPUs (Intel Xeon 6975P-C).", "Our DFT code, DD-RSH-CAM's screened stand-in single point with band energies (10 atoms, 75 k-points, bands at 2 k-points): 2.0 min on 16 vCPUs (Intel Xeon).", "Its runs, timed or not, include those on the perfect crystal, and any on an element, but not those behind its hull of competing phases."]}}